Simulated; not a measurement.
{"formula": "Mg5Au6Ga", "space_group": "Immm", "property": "optical response and colour of a metal", "method": {"name": "r²SCAN", "program": "dft", "known_error": "In our tests on 21 metals, its reflectance near 633 nm missed the measured one by 4 percentage points in the median, but by 19 to 28 in copper, TiN and AuAl₂, and in an earlier test by 38 in VN."}, "notes": ["The spectrum is that of independent particles, without local fields or spin–orbit coupling. The free electrons' damping isn't calculated, but taken as 0.1 eV. The transitions between bands are smeared by 0.1 eV, and their lifetimes, which would smooth peaks and dips, are left out.", "A reflectance is a flat surface's at normal incidence, and the colour is that of its mirror reflection in daylight. They and ε are means over polarisations. The film is free-standing and has that mean ε, and the sunlight is AM1.5G. The sphere is far smaller than the wavelength, and a value for a range is a mean over photon energy.", "r²SCAN puts the filled d bands of Au too high, so any transitions from them begin too low, in a true metal by some tenths of an eV.", "The lowest plasmon is taken as the first energy at which ε₁ rises through zero with an ε₂ under 2, or under 5 if that zero is sharp. The strongest peak of energy loss can lie far higher. Over 8 eV ε₁ often grazes zero, so the plasmon can be many eV wide, and another zero could have counted. Its energy hasn't been tested against measurement."], "values": {"unscreened_plasma_energy_of_free_electrons_eV": 7.26, "least_unscreened_plasma_energy_over_polarisations_eV": 6.95, "polarisation_of_plasmon_and_onset": "none, as they are those of the mean ε", "lowest_plasmon_eV": 14.17, "interband_onset_eV": null, "reflectance_percent": {"450 nm": 85, "550 nm": 86, "633 nm": 85, "650 nm": 84}, "permittivity_at_633_nm": {"ε1": -31, "ε2": 18}, "interband_ε2": {"0.5 eV": 99, "0.75 eV": 52, "1 eV": 38, "1.25 eV": 37, "1.5 eV": 37, "2 eV": 16, "3 eV": 3.7, "5 eV": 2.9}, "plasmonic_quality_−ε1/ε2_at_633_nm": 1.8, "colour_CIELAB": {"L*": 94, "a*": -1, "b*": 0, "C*": 1}, "sunlight_absorbed_by_an_opaque_piece_percent": 16, "daylight_through_a_10_nm_film_percent": 20, "width_of_hyperbolic_range_eV": 0.0, "absorption_of_a_small_sphere_in_water_um2_per_um3": {"400 to 700 nm": 7.7, "700 to 1350 nm": 2.2}, "mean_interband_ε2_from_800_to_2500_nm": 47}, "structure": {"cell": {"a": 4.569, "b": 6.642, "c": 13.703}, "sites": [["Mg", "2a", 0, 0, 0], ["Mg", "4i", 0, 0, 0.3279], ["Mg", "4j", 0.5, 0, 0.1647], ["Au", "4h", 0, 0.2413, 0.5], ["Au", "8l", 0, 0.2561, 0.1637], ["Ga", "2d", 0.5, 0, 0.5]], "relaxed_in": "r²SCAN", "starting_structure": "a calculated one from the Alexandria database"}, "ground_state": {"method": "r²SCAN", "program": "dft", "energy_above_hull_meV_per_atom": 19, "magnetic_order": "none"}, "notes_on_the_results": {"notes": ["The free electrons' plasma energy is 7.26 eV (7.3 along a, 7.5 along b and 6.9 along c). The mean ε₁ first rises through zero at 7.98 eV, but with an ε₂ of 2.3 that is too damped to count as a plasmon. With such a loss a zero counts only if its width is under a fifth of its energy, and this one's width is more than that energy. The lowest zero that is sharp, or has little loss, is the plasmon at 14.17 eV.", "Up to 8 eV, the mean ε₂ of the transitions between bands has a local peak of 3.3 at 5.8 eV. It is already over 1 at 0.3 eV, the lowest energy that is looked at, so no onset is given. A clear window, in which it stays under 1 just above the plasmon, is looked for only where the plasmon lies under 5 eV.", "At 633 nm, depending on the polarisation, it reflects 85% along a, 86% along b and 84% along c, a contrast of 2 points.", "Between 0.5 and 5 eV, a small sphere of it in water absorbs with its most prominent peak at 4.23 eV, where its cross-section for each volume is 210 μm² per μm³ and ε is −3.5 + 2.0i for the polarisation that absorbs most. The sphere's plasmon needs ε₁ near −3.5 and a small ε₂.", "From 7.81 eV to 8 eV, the highest that is looked at, ε₁ is negative for one polarisation and positive for another. But to count as hyperbolic it has to be larger in size than ε₂ in both, and no such range is 0.05 eV wide. Within that stretch it comes nearest at 7.96 eV, where ε is −0.06 + 2.3i along a, 0.08 + 2.3i along b and −0.04 + 2.2i along c."]}, "run_times": {"this_property": ["r²SCAN single point with independent-particle optics (12 atoms, 320 k-points, 160-point k-mesh for the optics, 154 bands, k·p interpolation between the k-points): 2.7 min on 4 vCPUs (AMD EPYC)."]}}